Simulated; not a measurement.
{"formula": "NiPS", "space_group": "P2_1/c", "property": "electric field gradients and quadrupole couplings", "method": {"name": "r²SCAN", "program": "our DFT code", "known_error": "In our tests on 74 crystals, 83 quadrupole couplings of various elements lay typically 10% from the measured ones, and within 25% four times in five, though small ones can be far off."}, "notes": ["The gradients are for atoms at rest. Vzz is the tensor's principal value of largest size. A coupling is the size of eQVzz/h, for the isotope's tabulated quadrupole moment Q (Stone, IAEA, INDC(NDS)-0833, 2021).", "The gradient at Ni is less sure than the known error says. In our repeats of gradients over 0.3 × 10²¹ V/m² that passed our other checks, our DFT code's and VASP's sizes differed by over a quarter at 17 of 48 sites of Ni and 12 of 44 of Ir, against 4% of all others."], "caution": "Some of these results are doubtful; see the notes after them.", "structure": {"cell": {"a": 5.493, "b": 4.913, "c": 7.044, "beta": 90.75}, "sites": [["Ni", "4e", 0.2486, 0.0367, 0.3369], ["P", "4e", 0.1273, 0.1359, 0.6366], ["S", "4e", 0.3689, 0.7049, 0.1326]], "relaxed_in": "r²SCAN", "starting_structure": "a calculated one from the Alexandria database"}, "values": {"sites": {"Ni": {"Vzz_1e21_V_per_m2": -2.64, "asymmetry": 0.25, "isotope": "61Ni", "quadrupole_coupling_size_MHz": 10.3, "highest_NQR_line_MHz": 5.22}, "P": {"Vzz_1e21_V_per_m2": 5.96, "asymmetry": 0.79}, "S": {"Vzz_1e21_V_per_m2": 9.53, "asymmetry": 0.56, "Vzz_axis": "at 14° to its shortest bond (to P)", "isotope": "33S", "quadrupole_coupling_size_MHz": 16.0, "highest_NQR_line_MHz": 8.41}}}, "ground_state": {"method": "r²SCAN", "program": "our DFT code", "energy_above_hull_meV_per_atom": 92, "magnetic_order": "none"}, "notes_on_the_results": {"notes": ["By Löwdin's projections, S's p orbital along the axis of Vzz holds 1.29 electrons, and the two across it 1.60 each on average. These counts move charge from anions to cations, so they compare only between sites with like neighbours, and to about 0.03 electron. In our tests such counts followed large changes of a gradient, but not always those of about 10%.", "At Ni and P, a coarser mesh of k-points may change the gradient by up to a quarter, or by 0.04 × 10²¹ V/m² where it is small.", "The remaining notes are on the crystal's structure and ground state.", "The crystal lies 92 meV per atom above another structure of this formula, one built by analogy with a form of PdPS, in space group Pbcn.", "Another structure of this formula, a measured one (COD 9012257) in space group P2_13, lies 59 meV per atom below the crystal."]}, "run_times": {"this_property": ["Our DFT code, r²SCAN single point with electric field gradients, 2 runs (12 atoms): 13 s (980 k-points) and 16 s (450 k-points) on 16 vCPUs.", "Our DFT code, r²SCAN single point (12 atoms, 450 k-points): 9 s on 16 vCPUs (AMD EPYC).", "Together these used 10 vCPU-minutes."]}}